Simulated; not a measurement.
{"formula": "Ca2MgRh2Sn3", "space_group": "Cm", "property": "Bader charges", "method": {"name": "r²SCAN, with Bader's analysis of the density", "program": "our DFT code", "known_error": "In our tests on over 100 crystals, our DFT code's and VASP's mean charges of an element differed by 0.01 e in the median, and by about 0.3 e at most, in perchlorates, where our DFT code's match a calculation with all the electrons."}, "notes": ["Sites are numbered by element in the order of the structure's list, and are given only where an element's atoms differ by 0.05 e or more.", "A Bader charge is not an oxidation state: in a salt it's usually smaller, and in an alloy it also counts how the atoms share the space.", "Our own script averages the atoms' charges, and gives any maximum of the density on a bond between two like atoms of a non-metal or metalloid to those atoms.", "Electrons between the atoms, as in an electride, count as an atom's unless the density has a maximum there.", "The values leave out spin–orbit coupling."], "values": {"mean_charges_e": {"Ca": 1.37, "Mg": 1.43, "Rh": -1.57, "Sn": -0.34}, "charges_of_unlike_sites_e": {"Rh1": -1.45, "Rh2": -1.69, "Sn1": -0.22, "Sn2": -0.05, "Sn3": -0.75}, "mean_basin_volumes_Å3": {"Ca": 14.4, "Mg": 8.1, "Rh": 27.5, "Sn": 28.3}}, "structure": {"cell": {"a": 10.588, "b": 4.4, "c": 7.597, "beta": 90.61}, "sites": [["Ca", "2a", 0, 0, 0], ["Ca", "2a", 0.1287, 0, 0.5025], ["Mg", "2a", 0.4066, 0, 0.3043], ["Rh", "2a", 0.2761, 0, 0.9921], ["Rh", "2a", 0.8524, 0, 0.5118], ["Sn", "2a", 0.4187, 0, 0.6969], ["Sn", "2a", 0.7114, 0, 0.806], ["Sn", "2a", 0.7176, 0, 0.2065]], "relaxed_in": "r²SCAN", "starting_structure": "a calculated one from the Open Quantum Materials Database"}, "ground_state": {"method": "r²SCAN", "program": "our DFT code", "energy_above_hull_meV_per_atom": 38, "magnetic_order": "none"}, "run_times": {"this_property": ["Our DFT code, r²SCAN single point with Bader charges (8 atoms, 540 k-points): 19 s on 16 vCPUs (AMD EPYC)."]}}